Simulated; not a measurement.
{"formula": "V3GeC", "space_group": "Cmcm", "property": "surface energy and work function", "of": {"face": "(0 1 0)", "terminations": ["Ge, with Ge at 0.12 Å beneath it as cut", "2 V, with V at 0.88 Å beneath it as cut"]}, "method": {"name": "r²SCAN on a slab", "program": "dft", "known_error": "In our r²SCAN tests, work functions were 0.2 eV too low on average and up to 0.7 (37 faces of 16 crystals), and five elements' mean surface energies within 21% of measurement; compounds' are untested."}, "notes": ["The surface stress is rough: in our test on one face of a metal, it went from 0.8 to 1.9 N/m with the mesh and the thickness.", "The cut breaks 37.6 V–Ge (2.53 to 2.96 Å) and 16.7 V–V (2.94 Å) bonds per nm², for the two new faces together.", "The slab's two sides differ, so its energy and stress are their means, and any pair of numbers is in the order of the terminations.", "The slab is bare and stoichiometric. A learned potential (PET-OMat) chose its cut and starting positions, from which r²SCAN relaxed it, with its middle held. A reconstruction may have been missed, and no other thickness was tried."], "values": {"mean_surface_energy_J_per_m2": 2.49, "work_function_eV": [4.96, 4.19], "mean_tensile_surface_stress_averaged_over_directions_N_per_m": 2.2, "outer_atoms_move_out_from_slab_middle_A": [{"Ge": -0.07}, {"V": -0.1}]}, "structure": {"cell": {"a": 3.058, "b": 9.949, "c": 7.819}, "sites": [["V", "4c", 0, 0.0413, 0.25], ["V", "8f", 0, 0.3702, 0.0484], ["Ge", "4c", 0, 0.7438, 0.25], ["C", "4a", 0, 0, 0]], "relaxed_in": "r²SCAN", "starting_structure": "a calculated one from the Materials Project", "slab": {"atoms": 30, "thickness_A": 14.9, "surface_cell": {"a": 3.06, "b": 7.82, "gamma": 90.0}}}, "ground_state": {"method": "r²SCAN", "program": "dft", "energy_above_hull_meV_per_atom": 0, "magnetic_order": "none"}, "notes_on_the_results": {"notes": ["Another cut of this face gives 2.37 J/m², as the mean of its two sides.", "Another cut of this face gives 2.43 J/m²."]}, "run_times": {"this_property": ["The learned potential PET-OMat, first guess at the structure, which DFT may not use (10 atoms): 7 s on 4 vCPUs (Intel Xeon).", "The learned potential PET-OMat, screening and relaxations of candidate slabs, 3 runs (at most 112 atoms): from 35 s (1 face) to 3.2 min (13 faces) on 16 vCPUs (Intel Xeon), summing to 4.5 min.", "r²SCAN relaxation in a fixed cell, 5 runs (cell with vacuum): from 38 s (30 atoms, 60 k-points, 5 steps) to 2.3 min (60 atoms, 30 k-points, 6 steps) on 16 vCPUs, summing to 5.8 min.", "r²SCAN single point, 9 runs: from 18 s (10 atoms, 1,624 k-points) to 2.0 min (60 atoms, 63 k-points, cell with vacuum) on 16 vCPUs (AMD EPYC), summing to 6.8 min.", "Together these used 4.6 vCPU-hours.", "These runs were for 5 cuts of its faces together."]}}